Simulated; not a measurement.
{"formula": "NaPbRhF6", "space_group": "P4_2nm", "property": "electric field gradients and quadrupole couplings", "method": {"name": "r²SCAN", "program": "dft", "known_error": "In our tests on 74 crystals, 83 quadrupole couplings of various elements lay typically 10% from the measured ones, and within 25% four times in five, though small ones can be far off."}, "notes": ["The gradients are for atoms at rest. Vzz is the tensor's principal value of largest size. A coupling is the size of eQVzz/h, for the isotope's tabulated quadrupole moment Q (Stone, IAEA, INDC(NDS)-0833, 2021). A site's number counts its element's sites in the structure's order.", "Spin–orbit coupling is left out, which can move the gradients at and beside Pb. In our tests it moved some heavy elements' by next to nothing, and Bi's in Bi₂Se₃ by over half.", "We haven't compared a gradient at Pb with measurement, so the known error doesn't cover it.", "The remaining notes are on the crystal's structure and ground state.", "In our tests on compounds of Rh, Ir, Pd, Pt or Au with oxygen or a halogen, the gap in r²SCAN was typically 30 to 50% narrower than HSE06's, which may itself be too wide.", "With spin–orbit coupling a gap in r²SCAN is usually too narrow, so it needn't be nearer the real one than the gap without."], "values": {"sites": {"Na": {"Vzz_1e21_V_per_m2": 0.4, "asymmetry": 0.54, "Vzz_axis": "at right angles to c", "isotope": "23Na", "quadrupole_coupling_size_MHz": 1.01, "highest_NQR_line_MHz": 0.53}, "Pb": {"Vzz_1e21_V_per_m2": 8.3, "asymmetry": 0.18}, "Rh": {"Vzz_1e21_V_per_m2": 2.2, "asymmetry": 0.09}, "F1": {"Vzz_1e21_V_per_m2": 13.8, "asymmetry": 0.19}, "F2": {"Vzz_1e21_V_per_m2": 13.8, "asymmetry": 0.35}, "F3": {"Vzz_1e21_V_per_m2": 14.8, "asymmetry": 0.31}}}, "structure": {"cell": {"a": 5.181, "c": 10.435}, "sites": [["Na", "2a", 0, 0, 0], ["Pb", "2a", 0, 0, 0.3291], ["Rh", "2a", 0, 0, 0.6654], ["F", "4c", 0.1742, 0.1742, 0.8115], ["F", "4c", 0.1875, 0.1875, 0.527], ["F", "4c", 0.2284, 0.2284, 0.1607]], "relaxed_in": "r²SCAN", "starting_structure": "a calculated one from the Alexandria database"}, "ground_state": {"method": "r²SCAN", "program": "dft", "energy_above_hull_meV_per_atom": 42, "magnetic_order": "none"}, "run_times": {"this_property": ["r²SCAN single point with electric field gradients (18 atoms, 150 k-points): 35 s on 4 vCPUs (Intel Xeon)."]}}